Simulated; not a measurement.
{"formula": "C12H12N4", "space_group": "P2_1/c", "property": "refractive index and optical absorption", "method": {"name": "r²SCAN+rVV10 by independent particles, moved to HSE06's gap, without excitons, local fields, phonons or spin–orbit coupling", "program": "dft", "known_error": "In our tests on three crystals of molecules or rare-gas atoms the refractive index was 6 to 9% too high, partly because their relaxed cells are denser than the measured ones."}, "notes": ["Local fields, which are strong in a molecule or a molecular ion, would lower the index most along its bonds, and can halve the birefringence.", "The onsets rest on HSE06's gap, which is too narrow in such crystals, and leave out excitons, which lower a real edge and so take back much of that error, or reverse it. In our two tests, that gap lay 0.3 and 0.4 eV above the measured edge of absorption.", "The remaining notes are on the crystal's structure and ground state.", "In a crystal of molecules, the gap in r²SCAN+rVV10 was typically 35 to 45% narrower than by G₀W₀ in our tests."], "structure": {"cell": {"a": 9.49, "b": 5.827, "c": 9.629, "beta": 116.55}, "sites": [["C", "4e", 0.0477, 0.2411, 0.4044], ["C", "4e", 0.065, 0.0392, 0.4923], ["C", "4e", 0.1882, 0.1682, 0.8907], ["C", "4e", 0.208, 0.5837, 0.0695], ["C", "4e", 0.3405, 0.2392, 0.0309], ["C", "4e", 0.3489, 0.0001, 0.5536], ["H", "4e", 0.1788, -0.0176, 0.8765], ["H", "4e", 0.186, 0.2569, 0.2853], ["H", "4e", 0.3455, 0.1541, 0.1343], ["H", "4e", 0.3484, 0.5823, 0.9507], ["H", "4e", 0.4422, 0.1798, 0.0163], ["H", "4e", 0.4563, 0.5523, 0.1545], ["N", "4e", 0.0888, 0.6524, 0.6651], ["N", "4e", 0.2182, 0.7341, 0.6547]], "relaxed_in": "r²SCAN+rVV10", "starting_structure": "a measured one from the Crystallography Open Database"}, "values": {"refractive_index_at_long_wavelengths": 1.79, "electronic_permittivity": 3.21, "refractive_index_at_589_nm": 1.84, "refractive_index_at_589_nm_by_polarisation": {"at 16° from c": 1.72, "along b": 1.85, "at 10° from a": 1.93}, "birefringence_at_long_wavelengths": 0.192, "birefringence_at_589_nm": 0.21, "abbe_number": 23, "onset_of_direct_absorption_at_1_per_μm_eV": 3.84, "onset_above_band_gap_eV": 0.09, "onset_of_direct_absorption_at_10_per_μm_eV": 4.61, "direct_absorption_at_589_nm_per_μm": 0, "efficiency_of_an_ideal_solar_cell_0.5_μm_thick_by_direct_absorption_percent": 0.2}, "ground_state": {"method": "r²SCAN+rVV10", "program": "dft", "energy_above_hull_meV_per_atom": 230, "magnetic_order": "none"}, "notes_on_the_results": {"notes": ["Every transition is moved up by 1.21 eV, which makes the least direct gap 3.75 eV, as in HSE06. That is also its band gap.", "The transition across r²SCAN+rVV10's least direct gap, at Γ, is forbidden or nearly so: its Kane energy 2|p|²/m is under 0.01 eV. The first transition at that point whose mean Kane energy is 1 eV or more lies 0.94 eV higher.", "Some polarisation reaches 1 per μm at 3.81 eV, and at 4.64 eV all of them do, a spread of 0.84 eV. The first polarisation lies at 13° from c and the last at 13° from a, 37° apart. In between, the strongest absorption falls back to 0.33 per μm, at 4.36 eV.", "Up to 11 eV, the mean ε₂, smoothed by 0.1 eV, has peaks of 6.5 at 5.0 eV, 3.4 at 6.5 eV, 2.7 at 7.9 eV and 1.1 at 9.2 eV.", "The remaining notes are on the crystal's structure and ground state.", "Its volume ends 6% smaller than in the measured structure from which it began. The calculation leaves out thermal and zero-point expansion."]}, "run_times": {"this_property": ["HSE06 single point with band energies (56 atoms, 24 k-points, bands at 7 k-points): 38 s on 16 vCPUs (Intel Xeon).", "r²SCAN+rVV10 single point with independent-particle optics (56 atoms, 45 k-points, 204 bands, k·p interpolation between the k-points): 34 s on 16 vCPUs (AMD EPYC).", "r²SCAN+rVV10 single point with independent-particle optics (56 atoms, 45 k-points, 1 k-point for the optics, 76 empty bands): 19 s on 16 vCPUs (AMD EPYC).", "Together these used 24 vCPU-minutes."]}}